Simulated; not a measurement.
{"formula": "ZrAuZnSn", "space_group": "Pmmm", "property": "surface energy and work function", "of": {"face": "(0 0 1)", "terminations": ["ZrSn, with AuZn at 2.18 Å beneath it as cut", "AuZn, with ZrSn at 2.18 Å beneath it as cut"]}, "method": {"name": "r²SCAN on a slab", "program": "dft", "known_error": "In our r²SCAN tests, work functions were 0.2 eV too low on average and up to 0.7 (37 faces of 16 crystals), and five elements' mean surface energies within 21% of measurement; compounds' are untested."}, "notes": ["The surface stress is rough: in our test on one face of a metal, it went from 0.8 to 1.9 N/m with the mesh and the thickness.", "The cut breaks 11.5 Au–Sn (3.00 Å), 11.5 Zn–Sn (3.03 Å), 11.5 Zr–Au (3.03 Å) and 11.5 Zr–Zn (3.00 Å) bonds per nm², for the two new faces together.", "The slab's two sides differ, so its energy and stress are their means, and any pair of numbers is in the order of the terminations.", "The slab is bare and stoichiometric. A learned potential (PET-OMat) chose its cut and starting positions, from which r²SCAN relaxed it, with its middle held. A reconstruction may have been missed, and no other thickness was tried.", "The values leave out spin–orbit coupling."], "structure": {"cell": {"a": 4.132, "b": 4.213, "c": 4.354}, "sites": [["Zr", "1a", 0, 0, 0], ["Au", "1g", 0, 0.5, 0.5], ["Zn", "1d", 0.5, 0, 0.5], ["Sn", "1f", 0.5, 0.5, 0]], "relaxed_in": "r²SCAN", "starting_structure": "a calculated one from the Alexandria database", "slab": {"atoms": 16, "thickness_A": 17.4, "surface_cell": {"a": 4.13, "b": 4.21, "gamma": 90.0}}}, "values": {"mean_surface_energy_J_per_m2": 1.17, "work_function_eV": [3.72, 4.21], "mean_tensile_surface_stress_averaged_over_directions_N_per_m": 2.0, "outer_atoms_move_out_from_slab_middle_A": [{"Zr": -0.1, "Sn": 0.18}, {"Au": -0.06, "Zn": 0.06}]}, "ground_state": {"method": "r²SCAN", "program": "dft", "energy_above_hull_meV_per_atom": 23, "magnetic_order": "none"}, "run_times": {"this_property": ["The learned potential PET-OMat, first guess at the structure, which DFT may not use (4 atoms): 6 s on 4 vCPUs (Intel Xeon).", "The learned potential PET-OMat, screening and relaxations of candidate slabs, 3 runs (at most 112 atoms): from 22 s (1 face) to 2.3 min (12 faces) on 16 vCPUs, summing to 3.1 min.", "r²SCAN relaxation in a fixed cell, 4 runs (cell with vacuum): from 13 s (16 atoms, 81 k-points, 4 steps) to 94 s (32 atoms, 45 k-points, 6 steps) on 16 vCPUs, summing to 3.5 min.", "r²SCAN single point, 5 runs: from 12 s (8 atoms, 1,456 k-points) to 80 s (32 atoms, 91 k-points, cell with vacuum) on 16 vCPUs, summing to 3.7 min.", "r²SCAN single point, 3 runs (4 atoms): from 28 s (2,730 k-points) to 73 s (2,430 k-points) on 4 vCPUs (Intel Xeon), summing to 2.2 min.", "Together these used 2.9 vCPU-hours.", "These runs were for 4 cuts of its faces together."]}}